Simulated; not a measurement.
{"formula": "CuNi(SO4)2", "space_group": "P2_1/c", "property": "magnetic ground state among collinear orders", "method": {"name": "r²SCAN+U (U = 2.4 eV on Ni)", "program": "dft", "known_error": "On oxides and halides with a U in our tests, it told rightly whether a magnet has a net moment or is an antiferromagnet in 158 of 184, missed measured ordered moments by 0.3 μB on average, and gave an order to 10 of 11 that really have none. Its competing phases and elements may have used one too. Put on one zero, their energies agreed within 0.13 meV per atom in nine of ten, but about one magnetic run in fifty ended in another state."}, "notes": ["The moments are spins alone, and a site's is that within a sphere whose radius is about 0.4 of its atom's shortest bond."], "caution": "Some of these results are doubtful; see the notes after them.", "structure": {"cell": {"a": 4.83, "b": 8.42, "c": 7.864, "beta": 122.19}, "sites": [["Cu", "2a", 0, 0, 0], ["Ni", "2d", 0.5, 0, 0.5], ["S", "4e", 0.19, 0.1821, 0.7264], ["O", "4e", 0.1233, 0.6378, 0.9514], ["O", "4e", 0.1892, 0.1379, 0.2443], ["O", "4e", 0.2421, 0.119, 0.9158], ["O", "4e", 0.4665, 0.1333, 0.7095]], "relaxed_in": "r²SCAN+U (U = 2.4 eV on Ni)", "starting_structure": "a guess, made by putting other elements into another crystal's structure, and relaxing or resizing it with learned potentials"}, "values": {"magnetic_order": "antiferromagnetic", "kind_of_order_is_decided_in_this_method": true, "net_moment_μB_per_formula_unit": 0.0, "site_moments_μB": {"Cu": [0.7, -0.7], "Ni": [1.73, -1.73]}, "list_of_orders": [{"order": "the ground state's order (spins opposed in all of the Cu–Ni pairs at 3.34 Å, none of the Cu–Cu pairs at 4.83 Å and none of the Cu–Ni pairs at 4.85 Å)", "energy_meV_per_magnetic_atom": -13.7}, {"order": "spins opposed in all of the Cu–Ni pairs at 3.34 Å, none of the Cu–Cu pairs at 4.83 Å and half of the Cu–Ni pairs at 4.85 Å", "energy_meV_per_magnetic_atom": -10.9}, {"order": "spins opposed in half of the Cu–Ni pairs at 3.34 Å, all of the Cu–Cu pairs at 4.83 Å and half of the Cu–Ni pairs at 4.85 Å", "energy_meV_per_magnetic_atom": -10.1}, {"order": "Cu opposed to Ni (spins opposed in all of the Cu–Ni pairs at 3.34 Å, none of the Cu–Cu pairs at 4.83 Å and all of the Cu–Ni pairs at 4.85 Å)", "energy_meV_per_magnetic_atom": -8.0}, {"order": "parallel spins", "energy_meV_per_magnetic_atom": 0}]}, "ground_state": {"method": "r²SCAN+U", "program": "dft", "energy_above_hull_meV_per_atom": 0}, "notes_on_the_results": {"notes": ["By their coarse meshes of k-points, the list's energies can be several meV off.", "Spins are opposed in all of the Cu–Ni pairs at 3.34 Å and in none of the Cu–Cu pairs at 4.83 Å. The spins form alternating (001) layers, 3.3 Å apart.", "This is the lowest state found from 20 collinear starts. The list's distances and energies, per Cu or Ni atom, are from rougher runs with fewer k-points, on the structure relaxed from parallel spins. With the full k-points, and relaxed only where that promised a gain, this state lies 13.7 meV per Cu or Ni atom below parallel spins. Relaxing this order promised next to no gain, so its structure is the one to which the parallel start relaxed. The list leaves out further states, from −8.3 up.", "The crystal has moments on Cu, which has no U, and in our tests on such compounds the gap in r²SCAN+U was typically a third of HSE06's."]}}